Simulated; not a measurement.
{"formula": "CrTiO3", "space_group": "P1", "property": "a calculation that gave no result", "of": {"calculation": "magnetocrystalline anisotropy", "settings": {"functional": "r2SCAN", "self-consistent": false}}, "method": {"name": "magnetocrystalline anisotropy, for the crystal as relaxed in r²SCAN+U (U = 1 eV on Cr and 1.4 eV on Ti)", "program": "dft"}, "notes": ["The remaining notes are on the crystal's structure and ground state.", "The crystal's structure is within 0.1 Å of space group P-1.", "In our tests on oxides, the gap in r²SCAN with a U missed measured ones by 0.5 eV on average, and was about as often too wide as too narrow.", "r²SCAN+U can choose the wrong magnetic order, or give one to a crystal that really has none.", "With a U, an order of the d orbitals can distort a crystal far more than it really does."], "caution": "The crystal's structure or ground state is in some doubt; see the notes after the results.", "structure": {"cell": {"a": 5.044, "b": 5.051, "c": 5.416, "alpha": 63.62, "beta": 63.24, "gamma": 60.21}, "sites": [["Cr", "1a", 0, 0, 0], ["Cr", "1a", 0.3109, 0.3073, 0.0706], ["Ti", "1a", 0.5062, 0.5144, 0.4756], ["Ti", "1a", 0.8122, 0.7907, 0.5949], ["O", "1a", 0.0923, 0.4006, 0.791], ["O", "1a", 0.2106, 0.92, 0.2779], ["O", "1a", 0.3939, 0.7096, 0.7894], ["O", "1a", 0.5988, 0.2077, 0.288], ["O", "1a", 0.7102, 0.1048, 0.7897], ["O", "1a", 0.9134, 0.6061, 0.2704]], "relaxed_in": "r²SCAN+U (U = 1 eV on Cr and 1.4 eV on Ti)", "starting_structure": "a calculated one from the Open Quantum Materials Database"}, "ground_state": {"method": "r²SCAN+U", "program": "dft", "energy_above_hull_meV_per_atom": 23, "magnetic_order": "antiferromagnetic"}, "notes_on_the_results": {"notes": ["The anisotropy is not settled, since the spins' response to spin–orbit coupling comes out unstable. An unstable response may be the method's fault, or the calculated collinear order may be no minimum.", "The remaining notes are on the crystal's structure and ground state.", "The crystal's relaxation began in space group R-3 with 10 atoms in the primitive cell, and didn't keep that symmetry.", "The lowest calculated mixture of competing phases rests on the fitted energy of Cr, with which that metal's compounds are usually off by 0.1 eV for each of its atoms, and seldom by over 0.3. Alloys and other metal-rich compounds of Cr are left out in r²SCAN+U, and one of them might lower the mixture."]}, "run_times": {"this_calculation": ["r²SCAN single point with force-theorem magnetic anisotropy, stopped by an error, 3 runs (20 atoms, 60 k-points, spin-polarised): 67 s to 2.7 min each on 16 vCPUs (AMD EPYC), summing to 5.3 min."]}}